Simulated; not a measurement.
{"formula": "MgMn4Si8O22", "space_group": "P-1", "property": "band gap", "method": {"name": "HSE06, without phonons or spin–orbit coupling", "program": "dft", "known_error": "In our tests on 44 magnetic insulators of 3d metals, HSE06 missed the measured gap, mostly an edge of absorption, by 0.7 eV on average, and was usually too wide."}, "notes": ["Whether the gap is direct is judged in the zone of the magnetic cell, which is twice as large as the crystal's primitive cell and folds its bands.", "HSE06 can hold up moments and open a false gap in a compound that is really a metal, as many with one d electron or a mixed valence are.", "The remaining notes are on the crystal's structure and ground state.", "r²SCAN+U can choose the wrong magnetic order, or give one to a crystal that really has none."], "values": {"band_gap_eV": 1.51, "gap_type": "indirect, but nearly direct", "least_direct_gap_eV": 1.53, "sizes_of_the_largest_moments_within_atomic_spheres_μB": {"Mn": 4.01}}, "structure": {"cell": {"a": 7.275, "b": 7.315, "c": 9.246, "alpha": 90.67, "beta": 108.51, "gamma": 115.88}, "sites": [["Mg", "1a", 0, 0, 0], ["Mn", "2i", 0.2671, 0.8088, 0.2182], ["Mn", "2i", 0.3548, 0.1396, 0.8907], ["Si", "2i", 0.0758, 0.2906, 0.2961], ["Si", "2i", 0.1883, 0.4958, 0.8917], ["Si", "2i", 0.2402, 0.8783, 0.5562], ["Si", "2i", 0.4887, 0.3229, 0.2547], ["O", "2i", 0.0142, 0.2394, 0.4486], ["O", "2i", 0.0095, 0.471, 0.2325], ["O", "2i", 0.0613, 0.2769, 0.934], ["O", "2i", 0.0711, 0.9188, 0.8309], ["O", "2i", 0.2503, 0.94, 0.3955], ["O", "2i", 0.3311, 0.3809, 0.3152], ["O", "2i", 0.3329, 0.6922, 0.034], ["O", "2i", 0.3442, 0.1279, 0.1083], ["O", "2i", 0.3402, 0.7156, 0.6068], ["O", "2i", 0.3607, 0.4826, 0.8155], ["O", "2i", 0.3877, 0.0766, 0.7031]], "relaxed_in": "r²SCAN+U (U = 1.7 eV on Mn)", "starting_structure": "a calculated one from the Materials Project"}, "ground_state": {"method": "r²SCAN+U", "program": "dft", "energy_above_hull_meV_per_atom": 78, "band_gap_eV": 0.49, "magnetic_order": "antiferromagnetic"}, "run_times": {"this_property": ["HSE06 single point with band energies (70 atoms, 8 k-points, bands at 4 k-points, spin-polarised): 1.7 min on 32 vCPUs (Intel Xeon)."]}}